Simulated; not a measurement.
{"formula": "BaAgGe", "space_group": "Pmma", "property": "orbital make-up of the electronic states", "method": {"name": "r²SCAN, with Löwdin's projections of the states", "program": "our DFT code", "known_error": "In our tests on 61 crystals, our DFT code and VASP agreed within 0.05 eV on a centre and 1 point on a share nine times in ten, but another choice of orbitals often changes a share by 10 to 60% of itself, and typically moves a centre by 0.1 eV, or by 0.3 for an early metal's d and 0.7 for a metal's p."}, "notes": ["Our DFT code projects the states on free atoms' orbitals, made orthogonal by Löwdin's method, and our own script averages over energy, so counts and shares are approximate.", "A shell's centre is the mean energy of the middle 80% of its filled states, over all its element's atoms, and its marks are the means around their 10% and 90% points. Its count includes its share of the bonds, so a formally empty shell has one too.", "Energies are from the Fermi level, and states are counted down to −12 eV, or −17 for Ba 5p, Ge 4s and Ge 4p. A shell may have gaps between its marks, so its centre is a mean and needn't be a level. Weight in a distant band can pull a mark far out, and the centre too.", "Densities of states are of both spins, and are converged to about 5%, except beside narrow peaks and in dips. Those at the Fermi level are averaged over about 0.1 eV, so beside a steep edge they take in its tail.", "The rest of the states lies in shells that aren't named, such as most elements' outer s, or in no orbital, as between the atoms. Most metals' empty p shells aren't projected on, so their neighbours' counts and shares take in part of that weight.", "The empty d shell of Ba is projected on for the shares, and not for the counts.", "The d shell of Ba is wide enough to take in part of the neighbours' states, so its weight at the Fermi level can be too high.", "These states are calculated without spin–orbit coupling, which would split Ba 5p."], "caution": "The crystal's structure or ground state is in some doubt; see the notes after the results.", "structure": {"cell": {"a": 4.29, "b": 4.814, "c": 8.415}, "sites": [["Ba", "2e", 0.25, 0, 0.234], ["Ag", "2f", 0.25, 0.5, 0.6006], ["Ge", "2f", 0.25, 0.5, 0.9158]], "relaxed_in": "r²SCAN", "starting_structure": "a calculated one from the Alexandria database"}, "values": {"filled_shells": {"Ba 5p": {"electrons_per_atom": 6.0, "centre_eV": -13.92, "lower_mark_eV": -14.1, "upper_mark_eV": -13.6}, "Ag 4d": {"electrons_per_atom": 9.9, "centre_eV": -4.89, "lower_mark_eV": -5.6, "upper_mark_eV": -4.1}, "Ge 4s": {"electrons_per_atom": 1.6, "centre_eV": -8.35, "lower_mark_eV": -10.4, "upper_mark_eV": -3.6}, "Ge 4p": {"electrons_per_atom": 3.4, "centre_eV": -2.43, "lower_mark_eV": -7.3, "upper_mark_eV": -0.6}}, "states_at_the_fermi_level_per_eV_per_atom": 0.3, "mean_states_per_eV_per_atom_in_ranges_from_the_fermi_level": {"−1.5 to 0 eV": 0.44, "−0.3 to 0 eV": 0.31, "0 to 0.3 eV": 0.38, "0 to 1.5 eV": 0.54}, "shares_at_the_fermi_level_percent": {"Ba 5d": 38, "Ge 4p": 31, "Ge 4s": 3, "Ag 4d": 3, "the rest": 25}, "states_at_the_fermi_level_per_eV_per_atom_of_its_element": {"Ba 5d": 0.35, "Ag 4d": 0.024, "Ge 4s": 0.027, "Ge 4p": 0.28}}, "ground_state": {"method": "r²SCAN", "program": "our DFT code", "energy_above_hull_meV_per_atom": 49, "magnetic_order": "none"}, "notes_on_the_results": {"notes": ["Within 1.5 eV of the Fermi level the density of states, per eV and atom and averaged over about 0.1 eV, is highest (0.70) at +1.05 eV. Within 1.5 eV of the Fermi level it is lowest (0.29) at −0.10 eV.", "The remaining notes are on the crystal's structure and ground state.", "Another structure of this formula, one from OQMD in space group Imm2, lies 16 meV per atom below the crystal."]}, "run_times": {"this_property": ["Our DFT code, r²SCAN single point with density of states, 2 runs (6 atoms, 320 k-points, 1,680-point k-mesh for the density of states): 14 to 23 s each on 16 vCPUs.", "Of these, the runs added for the analysis of the shells (methods run: r²SCAN) used 3.7 vCPU-minutes.", "Of these, the runs added for the analysis of the Fermi level (methods run: r²SCAN) used 6.1 vCPU-minutes.", "A calculation may also rest on runs that weren't added for it."]}}